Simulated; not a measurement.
{"formula": "Ca2Ag3Au", "space_group": "Cm", "property": "Bader charges", "method": {"name": "r²SCAN, with Bader's analysis of the density", "program": "our DFT code", "known_error": "In our tests on over 100 crystals, our DFT code's and VASP's mean charges of an element differed by 0.01 e in the median, and by about 0.3 e at most, in perchlorates, where our DFT code's match a calculation with all the electrons."}, "notes": ["Sites are numbered by element in the order of the structure's list, and are given only where an element's atoms differ by 0.05 e or more.", "A Bader charge is not an oxidation state: in a salt it's usually smaller, and in an alloy it also counts how the atoms share the space.", "Our own script averages the atoms' charges, and gives any maximum of the density on a bond between two like atoms of a non-metal or metalloid to those atoms.", "Electrons between the atoms, as in an electride, count as an atom's unless the density has a maximum there.", "The values leave out spin–orbit coupling."], "structure": {"cell": {"a": 10.769, "b": 4.649, "c": 7.194, "beta": 130.66}, "sites": [["Ca", "2a", 0, 0, 0], ["Ca", "2a", 0.0924, 0, 0.596], ["Ag", "2a", 0.3808, 0, 0.5847], ["Ag", "2a", 0.385, 0, 0.1902], ["Ag", "2a", 0.7072, 0, 0.3999], ["Au", "2a", 0.7056, 0, 0.9933]], "relaxed_in": "r²SCAN", "starting_structure": "a calculated one from the Open Quantum Materials Database"}, "values": {"mean_charges_e": {"Ca": 1.42, "Ag": -0.59, "Au": -1.06}, "charges_of_unlike_sites_e": {"Ag1": -0.62, "Ag2": -0.54, "Ag3": -0.61}, "mean_basin_volumes_Å3": {"Ca": 14.7, "Ag": 25.7, "Au": 29.9}}, "ground_state": {"method": "r²SCAN", "program": "our DFT code", "energy_above_hull_meV_per_atom": 21, "magnetic_order": "none"}, "run_times": {"this_property": ["Our DFT code, r²SCAN single point with Bader charges (6 atoms, 648 k-points): 38 s on 4 vCPUs (AMD EPYC)."]}}